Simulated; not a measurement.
{"formula": "La5NS4", "space_group": "R-3m", "property": "orbital make-up of the electronic states", "method": {"name": "r²SCAN, with Löwdin's projections of the states", "program": "our DFT code", "known_error": "In our tests on 61 crystals, our DFT code and VASP agreed within 0.05 eV on a centre and 1 point on a share nine times in ten, but another choice of orbitals often changes a share by 10 to 60% of itself, and typically moves a centre by 0.1 eV, or by 0.3 for an early metal's d and 0.7 for a metal's p."}, "notes": ["Our DFT code projects the states on free atoms' orbitals, made orthogonal by Löwdin's method, and our own script averages over energy, so counts and shares are approximate.", "A shell's centre is the mean energy of the middle 80% of its filled states, over all its element's atoms, and its marks are the means around their 10% and 90% points. Its count includes its share of the bonds, so a formally empty shell has one too.", "What a shell has below the lowest energy that is counted, as in the 2s bands of N, O and F, is left out, so its count can be short.", "Energies are from the Fermi level, and states are counted down to −12 eV. A shell may have gaps between its marks, so its centre is a mean and needn't be a level. Weight in a distant band can pull a mark far out, and the centre too.", "Densities of states are of both spins, and are converged to about 5%, except beside narrow peaks and in dips. Those at the Fermi level are averaged over about 0.1 eV, so beside a steep edge they take in its tail.", "The rest of the states lies in shells that aren't named, such as most elements' outer s, or in no orbital, as between the atoms. Most metals' empty p shells aren't projected on, so their neighbours' counts and shares take in part of that weight.", "The d shell of La is wide enough to take in part of the neighbours' states, so its weight in the filled states and at the Fermi level can be too high.", "The f shell of La is empty in the free atom, so its count is mixed in from other states, and its weight in the filled states and at the Fermi level depends much on the projection."], "values": {"filled_shells": {"La 5d": {"electrons_per_atom": 1.8, "centre_eV": -3.0, "lower_mark_eV": -5.2, "upper_mark_eV": -0.3}, "La 4f": {"electrons_per_atom": 0.2, "centre_eV": -2.51, "lower_mark_eV": -4.8, "upper_mark_eV": -0.2}, "N 2p": {"electrons_per_atom": 4.0, "centre_eV": -2.65, "lower_mark_eV": -3.2, "upper_mark_eV": -2.3}, "S 3p": {"electrons_per_atom": 4.5, "centre_eV": -4.57, "lower_mark_eV": -5.4, "upper_mark_eV": -3.9}}, "states_at_the_fermi_level_per_eV_per_atom": 0.45, "mean_states_per_eV_per_atom_in_ranges_from_the_fermi_level": {"−1.5 to 0 eV": 0.26, "−0.3 to 0 eV": 0.43, "0 to 0.3 eV": 0.51, "0 to 1.5 eV": 0.72}, "shares_at_the_fermi_level_percent": {"La 5d": 72, "La 4f": 16, "S 3p": 5, "N 2p": 2, "the rest": 5}, "states_at_the_fermi_level_per_eV_per_atom_of_its_element": {"La 5d": 0.65, "La 4f": 0.15, "N 2p": 0.075, "S 3p": 0.058}}, "structure": {"cell": {"a": 4.029, "c": 51.166}, "sites": [["La", "3a", 0, 0, 0], ["La", "6c", 0, 0, 0.1935], ["La", "6c", 0, 0, 0.4022], ["N", "3b", 0, 0, 0.5], ["S", "6c", 0, 0, 0.1037], ["S", "6c", 0, 0, 0.2987]], "relaxed_in": "r²SCAN", "starting_structure": "a calculated one, made by putting other elements into a structure from the Materials Project or the Crystallography Open Database and relaxing it with the learned potential PET-OMat"}, "ground_state": {"method": "r²SCAN", "program": "our DFT code", "energy_above_hull_meV_per_atom": 24, "magnetic_order": "none"}, "notes_on_the_results": {"notes": ["Within 1.5 eV of the Fermi level the density of states, per eV and atom and averaged over about 0.1 eV, is highest (1.67) at the upper end of that range. Within 1.5 eV of the Fermi level it is lowest (0.096) at the lower end of that range."]}, "run_times": {"this_property": ["Our DFT code, r²SCAN single point with density of states (10 atoms, 10×10×10 k-mesh, 19×19×19 k-mesh for the density of states): 76 s on 16 vCPUs (AMD EPYC)."]}}